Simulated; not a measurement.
{"material": "amorphous SiO₂/largely crystalline HfO₂ with an oxide layer of 75% Tb and 25% Mg", "family": "dipole layers between amorphous silica and largely crystalline hafnia", "design": {"dopant": "Tb", "codopant": "Mg", "share": 25}, "added_cations_1e14_per_cm2": {"Mg": 1.81, "Tb": 5.44}, "method": "Learned potentials made this structure. NEP89 quenched the two films, and PET-MAD relaxed them, and then, with every mass set to 25 u, melted the middle of the stack at 5000 K, held it at 3200 K for 4.5 ps, cooled it to 1400 K in 9 ps and then to 100 K, and relaxed it. r²SCAN in our DFT code at 500 eV (PAW, Γ point, dipole correction) then relaxed it for up to 12 steps, towards 0.12 eV/Å. Atoms tagged 0 stayed where the potentials put them, and those tagged 2 moved as one body. The undoped stacks' and crystalline oxides' values were calculated beforehand in our DFT code, with the same PAW files. A threshold shift is the vacuum step of a blank, which is the same stack with a layer of HfO₂, less this stack's. The learned potential is poor for open 4f shells, so it melted Y in place of Tb, and only the DFT relaxation tells the two apart. There Tb is trivalent, with its 4f electrons held in the core, so their levels are left out of the gap.", "check_against_measurements": "This method missed its check: for six elements, differences between mean shifts were 0.32 V off, where 0.25 was allowed and predicting no change gives 0.44. That supports a large change's direction, and not its size. The other quantities are unchecked. No measured shift was compared for Tb.", "limits": "There is no silicon channel, gate metal or fixed charge, and the layer was put at the interface by hand. The potentials have no explicit long-range electrostatics. PET-MAD's energies favour large dipoles more than r²SCAN's do, so it probably exaggerates differences between layers. The slab's free faces can set its gap. The melt's height is fixed by an assumed volume for each oxide, which the added thickness mostly repeats.", "note": "This is one small glass. Its step scatters from glass to glass by 0.6 to 1.2 V, depending on the layer, so only the mean of many is a prediction. A state's shares are as our DFT code divides it among the atoms, and another division would give other shares.", "caution": "Some of these results are doubtful; see the notes after them.", "zero_of_the_shifts": "The blank only adds HfO₂ to HfO₂, which should shift nothing, yet its vacuum step lies 0.26 ± 0.05 V from that of the stack with no layer, for an unknown cause. So the zero of these shifts is unsure by about that much, and those from the blank were mostly more negative than the measured ones.", "threshold_shift_of_all_cells_V": {"mean": -0.389, "standard_error": 0.071, "cells": 128, "mean_from_the_stack_with_no_layer": -0.124}, "r2SCAN": {"vacuum_step_hafnia_less_silica_eV": -1.426, "slab_gap_eV": 3.804, "highest_filled_state_shares": {"O": 0.95, "Si": 0.01, "Hf": 0.02, "Tb": 0.02, "Mg": 0.0}, "lowest_empty_state_shares": {"O": 0.55, "Si": 0.35, "Hf": 0.01, "Tb": 0.09, "Mg": 0.01}, "threshold_shift_V": 0.678, "largest_force_left_eV_per_angstrom": 0.104, "dopants": {"Mg": {"effective_coordination_number": 4.72, "oxygen_bond_angstrom": 2.073, "share_of_its_oxygens_on_Si": 0.88, "share_of_its_oxygens_on_Hf": 0.25}, "Tb": {"effective_coordination_number": 5.26, "oxygen_bond_angstrom": 2.276, "share_of_its_oxygens_on_Si": 0.37, "share_of_its_oxygens_on_Hf": 0.81}}, "Si_O_Si_bridges": 40, "oxygens_on_one_Si": 16, "O_O_bonds": 0}, "structure_from_the_learned_potentials": {"cell_angstrom": [10.5, 10.5, 29.0], "elements": "O Si Si O Si Si O O O O O O O O Si Si O Si O O Si O Si O O O O O O O O O Si Si Si Si O Si O O O O O O O O O Si Si Si O O Si O Si Si Si O O Si O Si O O O O O O O O Si O O O O Hf O Hf Hf O O Hf O O Hf O O O O O O O O O Hf O O O O Hf Hf O Hf Hf Hf O O Hf O Hf O O Hf Hf Hf O Hf O Hf Hf O Hf O O O O O O O O O O O O Hf O O Hf O O Hf Hf O O Tb O Tb Tb O O O Mg O Mg O O O Tb O Tb O Tb O", "tags": "0011110101001001111010101000011110000011100111111000010001011110000010012121122121112112222211121212122112222122222112121111111221211112222112121111111111111111111", "positions_angstrom": [[3.792, 8.636, 7.74], [7.759, 6.128, 6.007], [9.302, 1.106, 9.516], [3.112, 8.074, 11.442], [10.489, 8.696, 8.986], [1.716, 7.234, 11.127], [2.529, 9.743, 5.811], [4.089, 4.929, 9.901], [0.84, 8.974, 7.614], [9.548, 7.386, 8.983], [9.82, 1.981, 8.142], [0.315, 0.647, 6.122], [3.178, 0.174, 10.309], [5.934, 2.507, 5.716], [5.158, 8.145, 8.481], [9.862, 1.423, 15.391], [5.225, 10.248, 14.984], [3.12, 1.345, 9.135], [2.543, 3.721, 11.934], [5.305, 6.587, 8.099], [9.186, 8.995, 15.984], [7.894, 6.068, 7.618], [8.695, 4.322, 13.339], [7.062, 10.428, 5.671], [6.375, 3.23, 9.923], [6.581, 5.103, 5.559], [7.075, 1.338, 7.869], [5.059, 8.904, 5.433], [7.426, 7.683, 5.598], [5.085, 8.72, 9.994], [1.012, 8.343, 10.176], [6.488, 8.539, 13.336], [7.318, 4.333, 10.776], [0.003, 4.905, 6.146], [1.467, 10.311, 6.895], [2.9, 5.617, 5.94], [6.392, 8.9, 7.738], [5.436, 4.038, 6.024], [7.735, 3.684, 14.511], [8.209, 3.503, 11.965], [7.606, 1.096, 10.112], [0.161, 3.307, 5.992], [8.515, 2.015, 5.82], [6.37, 5.252, 11.669], [0.952, 7.006, 12.509], [1.797, 5.726, 10.401], [2.6, 2.854, 9.577], [5.858, 9.991, 13.444], [6.288, 1.762, 9.177], [7.073, 1.446, 6.25], [10.377, 5.223, 7.745], [4.625, 1.343, 8.448], [3.629, 8.592, 6.104], [8.502, 5.001, 9.837], [6.535, 8.962, 6.1], [9.963, 1.967, 6.522], [4.356, 5.309, 8.364], [7.812, 8.277, 16.38], [9.2, 5.596, 5.425], [2.671, 4.301, 10.439], [9.974, 1.58, 10.886], [3.967, 9.394, 10.998], [9.595, 10.025, 9.213], [1.372, 5.433, 5.472], [4.016, 4.548, 5.353], [2.956, 5.472, 7.565], [5.168, 4.098, 7.639], [2.117, 0.875, 7.969], [2.706, 8.405, 17.757], [3.246, 7.139, 5.532], [9.157, 5.873, 8.597], [6.823, 0.845, 13.337], [4.346, 7.416, 23.647], [9.862, 1.697, 13.795], [0.848, 10.23, 23.602], [6.405, 10.169, 19.485], [9.858, 7.073, 19.093], [0.848, 3.61, 22.112], [4.348, 8.862, 22.125], [9.718, 4.242, 17.972], [6.1, 5.025, 21.631], [2.357, 10.475, 19.253], [7.557, 5.679, 18.341], [1.726, 6.263, 15.403], [4.347, 3.61, 22.115], [4.667, 10.112, 12.296], [0.416, 0.453, 19.061], [6.1, 10.275, 21.641], [0.847, 4.976, 23.587], [7.845, 10.23, 23.602], [7.85, 4.977, 23.587], [2.598, 5.024, 21.631], [7.976, 3.496, 19.969], [4.782, 6.537, 18.391], [2.465, 3.871, 19.206], [7.845, 2.172, 23.643], [10.32, 4.321, 13.497], [7.845, 7.417, 23.646], [0.775, 1.449, 16.16], [6.096, 6.272, 23.217], [8.228, 4.505, 16.509], [4.345, 2.17, 23.645], [0.848, 8.864, 22.128], [2.754, 2.074, 16.128], [4.316, 9.294, 16.533], [2.598, 2.495, 21.83], [9.598, 7.749, 21.836], [7.847, 8.863, 22.126], [9.596, 10.276, 21.646], [6.119, 3.315, 19.167], [6.096, 7.749, 21.834], [2.597, 10.276, 21.643], [9.596, 6.271, 23.217], [9.596, 1.028, 23.226], [2.597, 6.272, 23.217], [1.142, 8.817, 20.006], [9.23, 5.295, 19.538], [0.847, 2.172, 23.642], [9.684, 9.265, 19.338], [6.097, 1.025, 23.224], [4.787, 7.5, 15.854], [0.071, 6.392, 14.157], [8.892, 2.38, 16.351], [2.03, 5.897, 18.704], [0.6, 3.708, 19.992], [5.656, 1.45, 19.167], [8.236, 0.398, 18.89], [9.596, 2.497, 21.832], [4.351, 10.228, 23.599], [6.633, 3.271, 17.279], [4.348, 4.976, 23.588], [3.183, 0.349, 17.162], [4.69, 2.445, 15.358], [10.111, 8.224, 14.915], [6.482, 7.09, 17.29], [9.598, 5.024, 21.63], [6.095, 2.496, 21.831], [7.846, 3.611, 22.113], [2.598, 7.75, 21.835], [4.351, 3.919, 19.927], [3.279, 7.343, 19.32], [2.597, 1.027, 23.225], [7.792, 8.73, 20.033], [0.847, 7.416, 23.646], [6.317, 6.425, 13.62], [8.502, 5.944, 13.379], [3.695, 5.584, 15.966], [4.214, 3.224, 13.309], [6.657, 5.744, 15.865], [2.804, 3.785, 17.165], [2.381, 2.483, 14.218], [8.489, 1.456, 12.213], [2.591, 1.892, 19.154], [0.912, 2.776, 12.937], [8.91, 0.051, 15.56], [10.1, 8.989, 17.357], [9.62, 5.817, 15.959], [6.718, 1.725, 15.535], [4.468, 5.155, 14.04], [0.635, 6.946, 17.24], [4.196, 9.138, 19.969], [9.63, 2.132, 18.746], [5.794, 9.204, 17.793]]}, "structure_after_r2SCAN": {"cell_angstrom": [10.5, 10.5, 29.0], "elements": "O Si Si O Si Si O O O O O O O O Si Si O Si O O Si O Si O O O O O O O O O Si Si Si Si O Si O O O O O O O O O Si Si Si O O Si O Si Si Si O O Si O Si O O O O O O O O Si O O O O Hf O Hf Hf O O Hf O O Hf O O O O O O O O O Hf O O O O Hf Hf O Hf Hf Hf O O Hf O Hf O O Hf Hf Hf O Hf O Hf Hf O Hf O O O O O O O O O O O O Hf O O Hf O O Hf Hf O O Tb O Tb Tb O O O Mg O Mg O O O Tb O Tb O Tb O", "tags": "0011110101001001111010101000011110000011100111111000010001011110000010012121122121112112222211121212122112222122222112121111111221211112222112121111111111111111111", "positions_angstrom": [[3.792, 8.636, 7.74], [7.759, 6.128, 6.007], [9.314, 1.114, 9.499], [3.114, 8.028, 11.349], [10.473, 8.705, 8.969], [1.718, 7.21, 10.996], [2.529, 9.743, 5.811], [4.074, 4.918, 9.896], [0.84, 8.974, 7.614], [9.545, 7.383, 8.999], [9.82, 1.981, 8.142], [0.315, 0.647, 6.122], [3.146, 0.204, 10.3], [5.934, 2.507, 5.716], [5.158, 8.145, 8.481], [9.738, 1.16, 15.197], [5.345, 10.036, 14.814], [3.118, 1.358, 9.109], [2.408, 3.65, 11.824], [5.305, 6.587, 8.099], [9.206, 8.708, 15.72], [7.894, 6.068, 7.618], [8.639, 4.172, 13.134], [7.062, 10.428, 5.671], [6.297, 3.203, 9.849], [6.581, 5.103, 5.559], [7.075, 1.338, 7.869], [5.059, 8.904, 5.433], [7.426, 7.683, 5.598], [5.087, 8.774, 9.967], [1.036, 8.387, 10.122], [6.505, 8.443, 13.004], [7.276, 4.319, 10.631], [0.003, 4.905, 6.146], [1.467, 10.311, 6.895], [2.9, 5.617, 5.94], [6.392, 8.9, 7.738], [5.436, 4.038, 6.024], [7.746, 3.465, 14.3], [8.064, 3.4, 11.792], [7.625, 1.107, 10.091], [0.161, 3.307, 5.992], [8.515, 2.015, 5.82], [6.384, 5.365, 11.387], [0.923, 6.938, 12.332], [1.777, 5.722, 10.248], [2.596, 2.868, 9.478], [5.881, 9.869, 13.245], [6.262, 1.735, 9.154], [7.073, 1.446, 6.25], [10.377, 5.223, 7.745], [4.625, 1.343, 8.448], [3.629, 8.592, 6.104], [8.541, 4.911, 9.759], [6.535, 8.962, 6.1], [9.963, 1.967, 6.522], [4.356, 5.309, 8.364], [7.873, 7.957, 16.176], [9.2, 5.596, 5.425], [2.629, 4.296, 10.369], [10.016, 1.589, 10.865], [3.92, 9.384, 10.941], [9.581, 10.03, 9.208], [1.372, 5.433, 5.472], [4.016, 4.548, 5.353], [2.956, 5.472, 7.565], [5.168, 4.098, 7.639], [2.117, 0.875, 7.969], [2.733, 8.047, 17.396], [3.246, 7.139, 5.532], [9.157, 5.873, 8.597], [6.769, 0.757, 13.137], [4.438, 6.971, 23.239], [9.782, 1.477, 13.627], [0.94, 9.785, 23.194], [6.502, 9.829, 19.095], [9.853, 6.739, 18.721], [0.94, 3.165, 21.704], [4.44, 8.417, 21.717], [9.809, 3.944, 17.601], [6.192, 4.58, 21.222], [2.43, 10.096, 18.813], [7.58, 5.346, 18.088], [1.761, 5.964, 15.067], [4.439, 3.164, 21.706], [4.573, 10.095, 12.259], [0.525, 0.076, 18.891], [6.192, 9.83, 21.232], [0.939, 4.531, 23.179], [7.938, 9.785, 23.193], [7.942, 4.532, 23.179], [2.69, 4.579, 21.223], [8.087, 3.102, 19.566], [4.73, 6.173, 17.973], [2.52, 3.532, 18.826], [7.937, 1.727, 23.235], [10.263, 4.106, 13.198], [7.937, 6.972, 23.238], [0.577, 1.265, 16.112], [6.189, 5.827, 22.809], [8.235, 4.247, 16.218], [4.438, 1.725, 23.237], [0.94, 8.419, 21.719], [2.633, 1.755, 15.898], [4.336, 8.93, 16.178], [2.69, 2.05, 21.422], [9.69, 7.304, 21.427], [7.94, 8.418, 21.718], [9.688, 9.831, 21.237], [6.2, 3.015, 18.825], [6.189, 7.304, 21.426], [2.689, 9.831, 21.235], [9.689, 5.826, 22.809], [9.688, 0.584, 22.818], [2.689, 5.827, 22.809], [1.263, 8.342, 19.587], [9.306, 4.937, 19.172], [0.94, 1.727, 23.234], [9.746, 8.901, 19.008], [6.189, 0.58, 22.816], [4.826, 7.216, 15.39], [0.082, 6.127, 13.892], [8.722, 2.081, 16.143], [2.008, 5.55, 18.439], [0.691, 3.255, 19.606], [5.809, 1.116, 18.663], [8.351, 0.016, 18.544], [9.689, 2.052, 21.424], [4.444, 9.783, 23.191], [6.493, 3.142, 16.931], [4.441, 4.531, 23.179], [3.075, -0.081, 16.69], [4.525, 2.179, 15.143], [10.115, 7.955, 14.636], [6.52, 6.774, 17.063], [9.69, 4.579, 21.222], [6.188, 2.052, 21.423], [7.938, 3.166, 21.705], [2.69, 7.305, 21.427], [4.4, 3.477, 19.559], [3.243, 7.006, 18.994], [2.689, 0.582, 22.817], [7.834, 8.332, 19.632], [0.94, 6.971, 23.238], [6.251, 6.305, 13.401], [8.455, 5.78, 13.188], [3.752, 5.253, 15.653], [4.067, 2.82, 13.072], [6.679, 5.515, 15.599], [2.712, 3.546, 16.804], [2.215, 2.071, 13.97], [8.397, 1.364, 12.099], [2.648, 1.542, 18.536], [0.759, 2.486, 12.607], [8.865, -0.248, 15.314], [10.194, 8.738, 17.041], [9.627, 5.549, 15.672], [6.585, 1.495, 15.365], [4.522, 4.767, 13.737], [0.691, 6.655, 16.917], [4.264, 8.75, 19.592], [9.786, 1.76, 18.308], [5.797, 8.853, 17.466]]}, "notes_on_the_results": {"known_limit": "Where our DFT code holds a lanthanide's 4f shell in the core, it uses pslibrary's PAW files with an added f projector. That projector was set by agreement with VASP, so a repeat in VASP isn't wholly independent. "}, "run_times": ["melt and quench of 2 cells with the learned potential PET-MAD, 64 runs (163 atoms): 2,876 to 5,284 s each on 4 vCPUs (AMD EPYC, Intel Xeon).", "r²SCAN relaxation in our DFT code, 128 runs (163 atoms): 132 to 1,214 s each on 16 vCPUs (AMD EPYC, Intel Xeon).", "HSE06 single point in our DFT code, 4 runs (163 atoms): 536 to 1,090 s each on 16 vCPUs (AMD EPYC, Intel Xeon)."]}